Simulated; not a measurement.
{"formula": "Pd3PtSe8", "space_group": "R-3m", "property": "electric field gradients and quadrupole couplings", "method": {"name": "r²SCAN+rVV10", "program": "dft", "known_error": "In our tests on 74 crystals, 83 quadrupole couplings of various elements lay typically 10% from the measured ones, and within 25% four times in five, though small ones can be far off."}, "notes": ["The gradients are for atoms at rest. Vzz is the tensor's principal value of largest size. A site's number counts its element's sites in the structure's order.", "Spin–orbit coupling is left out, which can move the gradients at and beside Pt. In our tests it moved some heavy elements' by next to nothing, and Bi's in Bi₂Se₃ by over half."], "caution": "Some of these results are doubtful; see the notes after them.", "values": {"sites": {"Pd": {"Vzz_1e21_V_per_m2": null}, "Pt": {"Vzz_1e21_V_per_m2": null}, "Se1": {"Vzz_1e21_V_per_m2": -0.8, "asymmetry": 0.0, "Vzz_axis": "along c"}, "Se2": {"Vzz_1e21_V_per_m2": 3.18, "asymmetry": 0.59, "Vzz_axis": "at right angles to c"}}}, "structure": {"cell": {"a": 7.365, "c": 16.943}, "sites": [["Pd", "9d", 0.5, 0, 0.5], ["Pt", "3b", 0, 0, 0.5], ["Se", "6c", 0, 0, 0.2451], ["Se", "18h", 0.1661, 0.8339, 0.5785]], "relaxed_in": "r²SCAN+rVV10", "starting_structure": "a calculated one from the Alexandria database"}, "ground_state": {"method": "r²SCAN+rVV10", "program": "dft", "energy_above_hull_meV_per_atom": 32, "magnetic_order": "none"}, "notes_on_the_results": {"notes": ["In 10²¹ V/m², Vzz comes out as +2.59 (asymmetry 0.03) at Pd and +6.89 (asymmetry 0.00) at Pt. That isn't given as a value, since it's what is left of large parts that cancel, on which our codes have disagreed.", "By Löwdin's projections, Se1's p orbital along the axis of Vzz holds 1.46 electrons, and the two across it 1.43 each on average; Se2's p orbital along the axis of Vzz holds 1.41 electrons, and the two across it 1.45 each on average. These counts move charge from anions to cations, so they compare only between sites with like neighbours, and to about 0.03 electron. In our tests an imbalance of under 0.2 electron followed the gradient poorly.", "The remaining notes are on the crystal's structure and ground state.", "The crystal's relaxation began in space group C2/m with 12 atoms in the primitive cell, and ended within 0.03 Å of the higher symmetry of space group R-3m."]}, "run_times": {"this_property": ["r²SCAN+rVV10 single point with electric field gradients, 2 runs (12 atoms): 16 s (7×7×7 k-mesh) and 29 s (9×9×9 k-mesh) on 16 vCPUs (AMD EPYC).", "r²SCAN+rVV10 single point (12 atoms, 7×7×7 k-mesh): 26 s on 16 vCPUs (AMD EPYC).", "Together these used 19 vCPU-minutes."]}}